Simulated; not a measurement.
{"film": "amorphous In–Zn oxide (In:Zn = 2:1)", "defect": "one H in an oxygen vacancy", "method": "Plane-wave PAW DFT in VASP 6.6.1, with the potentials In_d, Ga_d_GW, Zn, O and H, at 450 eV, in a periodic amorphous cell of about 72 metal atoms, made self-consistent at the one k-point (¼, ¼, ¼). Each run begins with a rough one in PBEsol, which in a charged cell gives a BRMIX warning, as it starts from neutral atoms. Every run is a single point at a structure that r²SCAN relaxed in our DFT code, in a cell that a learned potential had quenched. A defect's structure is a minimum from a search about one site. It needn't be the lowest there, nor its charge the stable one. The cell has one defect for about 100 O, and a uniform background cancels any charge. Its O are matched to the perfect film's by the least movement, which also names any vacant site, and a distance from the defect is from the nearest of that site and its H. r²SCAN and LAK are meta-GGAs, and HSE06 is a screened hybrid. A shift is a core electron's binding energy, as XPS sees it, less its element's mean in the perfect cell. An initial-state shift has no hole, and is that of the depth of r²SCAN's 1s level, for the metals too. A shift with the hole comes from the cost in total energy of taking an electron from one atom's O 1s, In 3d, Ga 2p or Zn 2p shell and out of the cell, while the valence electrons relax, without spin, and the atoms and the other core electrons are held. That cost less the 1s level's depth is set against its mean over eight O, or two atoms of that metal, drawn at random from the perfect cell, and the difference is added to the initial-state shift. A defect's cell is aligned with the perfect one on the levels of the half of the atoms that lie furthest from the defect. The atoms described are any hydroxyl's O, the nearest metal to any H on metal and, where electrons are trapped, the nearby metal or pair of metals whose spheres gain most s electrons in r²SCAN. Beside an H, those must also match the metals that hold the electrons in our DFT code. If that leaves no O or no metal, the most changed one is added, which is that within 4 Å whose 1s level the defect moves most, up or down. In, Ga and Zn count as bonded to O within 2.65, 2.35 and 2.5 Å, and to H within 2.45, 2.2 and 2.25, and H to O within 1.3.", "film's_making": "The film is modelled by 8 cubic, periodic and stoichiometric cells of 168 atoms, with no surface and no hydrogen of their own. A learned potential cooled each from a melt, at 30 K/ps from 1,900 to 700 K, at no pressure. Most compositions were cooled more slowly, but those like this one then tend to crystallise. r²SCAN relaxed the cells to zero pressure, though a cube keeps a shear stress of about 1 GPa, and aged them: it put a vacancy (neutral, and +2) or a proton at each O, or a hydride beside each metal atom, relaxed, undid that and relaxed again, and kept any form that was over 0.04 eV lower with no O–O or metal–metal bond. A wider search can still find lower ones. A sputtered or ALD film isn't made so, and its structure may differ.", "known_errors": "An initial-state shift can have the wrong sign beside a defect: in our first 450 or so defects, r²SCAN's hole added 0.4 to 1.0 eV at a hydroxyl, and took 0.3 to 1.0 eV from a metal with trapped electrons, 0.2 ± 0.1 from a hydride's metal and 0.1 ± 0.2 from an O beside a vacancy. Beside a charged defect that was alone, with no free carriers, the shifts would be roughly 0.2 eV higher for each positive charge and lower for each negative one, which can be 100% of them, and that isn't added. The few drawn atoms leave the zero of the shifts with a hole unsure by about 0.04 eV, or 8% of a shift of 0.5 eV. In five defects' cells, a cutoff of 600 eV or four k-points moved r²SCAN's shifts by at most 0.01 eV, or 2% of their mean size. Between gases, such shifts were within about 5% of those of PySCF with all electrons, though each metal had only two or three gases. No larger cell was tried, and no second code has repeated a film.", "lab_check": "Against hydroxyls' measured O 1s shifts in eight crystalline hydroxides and oxyhydroxides, r²SCAN's were 14% (0.16 eV) off on average, mostly too small, which passes our bar of 25%. LAK's and HSE06's were 12% off. In amorphous InGaZnO₄, ZnGa₂O₄ and ZnAl₂O₄, seven separations of O 1s from a metal's line, less the same in that metal's own oxide, were 92% (0.23 eV) off in r²SCAN, which misses that bar, though the sources themselves scatter by 0.1 to 0.3 eV. The shifts of metal–metal bonds in GaSe and InSe had the right sign and were 33% too small, but are too few for a test. No shift at a vacancy or a hydride was checked.", "series": "XPS shifts: single H atoms in oxygen vacancies in amorphous In–Zn oxide (In:Zn = 2:1)", "cell": {"name": "cell 7, site 121", "atoms_with_no_defect": "In48 Zn24 O96", "side_Å": 13.01, "film's_density_g/cm³": 6.48}, "charge": "+1", "hydrogen_is": "H on metal", "metals_about_the_vacant_site_in_the_perfect_film": "In2Zn", "atoms_within_4_Å_of_the_defect_or_described_below,_by_their_numbers_in_this_cell,_xyz_in_Å": "the vacant site: 0.33 -0.06 0.13; H 167: 0.00 0.00 0.00; In 33: -1.61 0.73 0.27; Zn 56: 0.55 -1.19 -1.25; O 123: 1.80 0.46 -1.65; In 34: 2.74 0.79 0.26; O 109: -0.93 -2.50 -0.56; O 94: -0.93 1.58 2.17; O 85: -0.68 -0.65 -2.86; O 138: -2.96 0.00 -1.21; O 152: 2.32 0.84 2.48; O 151: -3.03 -0.05 1.64; O 114: 2.26 2.80 0.47; O 113: 3.68 -1.14 0.36; O 149: 1.57 -2.82 -1.71; O 166: -2.33 2.76 0.19; In 25: 0.62 0.98 -3.44; O 81: -1.26 2.12 -2.73; In 19: -2.49 -2.07 -1.89; Zn 54: 2.94 -2.27 1.75; In 4: 0.53 1.40 3.67; Zn 55: -2.10 -0.90 3.22", "about_this_form": ["A wider search in r²SCAN has since found a lower form at this site and charge.", "The film doesn't go back once this defect is undone, so its changes include a lasting rearrangement."], "atoms": [{"line": "O 1s of atom 114", "is": "the most changed O within 4 Å", "neighbours_(and_how_many_O_each_metal_has)": "In at 2.01 Å (5 O), In at 2.08 Å (5 O), In at 2.13 Å (6 O)", "from_the_defect_Å": 3.47, "in_the_perfect_film": "In at 2.09 Å (5 O), In at 2.17 Å (5 O), In at 2.19 Å (6 O), In at 2.35 Å (6 O)", "moved_from_there_Å": 0.44, "initial-state_shift_in_r²SCAN_eV": -0.09, "of_which_the_change_from_the_perfect_film_eV": -0.57, "shift_with_the_hole_eV": {"r²SCAN": 0.02, "LAK": 0.03, "HSE06": 0.03}}, {"line": "In 3d of atom 33", "is": "the nearest metal to an H on metal", "neighbours": "O at 2.12, 2.13, 2.15 and 2.18 Å; H at 1.79 Å; nearest metal Zn at 3.09 Å", "from_the_defect_Å": 1.79, "in_the_perfect_film": "O at 2.05, 2.11, 2.14, 2.15 and 2.23 Å; nearest metal Zn at 3.13 Å", "moved_from_there_Å": 0.07, "initial-state_shift_in_r²SCAN_eV": 0.38, "of_which_the_change_from_the_perfect_film_eV": 0.33, "shift_with_the_hole_eV": {"r²SCAN": 0.2, "LAK": 0.17, "HSE06": 0.23}}], "other_atoms_within_4_Å": {"columns": "the atom (and its neighbours), its distance from the defect in Å, its initial-state shift in r²SCAN, and the change in that from the perfect film, in eV", "rows": ["Zn 56 (4 O and 1 H, was 4 O) 1.80 0.54 0.48", "O 123 (In3Zn, was In3) 2.37 0.04 0.44", "In 34 (5 O) 2.57 0.42 0.48", "O 109 (In2Zn2) 2.73 -0.13 0.07", "O 94 (In3Zn) 2.84 0.08 -0.07", "O 85 (In4Zn, was In3Zn) 3.01 0.12 0.26", "O 138 (In4) 3.20 0.23 -0.11", "O 152 (In4) 3.21 -0.06 0.20", "O 151 (In2Zn2) 3.45 0.01 0.08", "O 113 (In2Zn2, was InZn2) 3.53 0.23 0.48", "O 149 (InZn2, was InZn3) 3.54 -0.13 -0.08", "O 166 (In4) 3.62 0.33 0.21", "In 25 (6 O) 3.63 0.60 0.31", "O 81 (In4) 3.68 0.35 -0.05", "In 19 (6 O) 3.75 0.24 0.01", "Zn 54 (4 O) 3.79 0.33 0.22", "In 4 (6 O) 3.84 -0.20 0.14", "Zn 55 (4 O) 3.94 0.11 0.02"]}, "initial-state_shifts_in_r²SCAN_of_the_cell's_95_O": {"mean_change_from_the_perfect_film_of_the_12_within_4_Å_eV": 0.07, "greatest_eV": {"here": 0.9, "at_the_same_sites_in_the_perfect_film": 0.89}, "number_over_+0.8_eV": {"here": 1, "at_the_same_sites_in_the_perfect_film": 1}}, "rough_addition_to_the_shifts_beside_the_defect_if_it_were_alone,_with_no_background_or_free_carriers,_as_a_point_charge_in_the_film's_calculated_static_permittivity_eV": 0.18, "mean_seconds_for_one_hole_on_16_vCPUs,_with_the_last_two_starting_from_r²SCAN's_orbitals": {"the start in PBEsol": 201, "r²SCAN": 489, "LAK": 499, "HSE06": 2074}, "run_times": ["r²SCAN ground state, with core levels and field gradients, in VASP, 2 runs (168 atoms): 639 to 765 s each on 16 vCPUs (AMD EPYC, Intel Xeon).", "single points with a core hole in r²SCAN, then LAK, then HSE06, in VASP, 2 runs (168 atoms): 3,161 to 3,371 s each on 16 vCPUs (AMD EPYC).", "LAK ground state, with core levels and field gradients, in VASP (168 atoms): 800 s on 16 vCPUs (Intel Xeon).", "HSE06 ground state, with core levels and field gradients, in VASP (168 atoms): 2,984 s on 16 vCPUs (AMD EPYC)."]}